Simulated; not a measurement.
{"formula": "CsCoRhS3", "space_group": "P2_1/m", "property": "band gap", "method": {"name": "HSE06, without phonons or spin–orbit coupling", "program": "dft", "known_error": "In our tests on 44 magnetic insulators of 3d metals, HSE06 missed the measured gap, mostly an edge of absorption, by 0.7 eV on average, and was usually too wide."}, "notes": ["Whether the gap is direct is judged in the zone of the magnetic cell, which is twice as large as the crystal's primitive cell and folds its bands.", "HSE06 can open a false gap in a magnetic chalcogenide, pnictide or intermetallic compound of V, Cr, Fe, Co or Ni that is really a metal, or make a real gap far too wide: in one of our tests three times the measured one.", "The remaining notes are on the crystal's structure and ground state.", "A non-collinear magnetic order, of which none was calculated, may be lower.", "r²SCAN's large moments can open a gap in a chalcogenide or pnictide of Fe, Co or Ni that is really a metal, as FeSe is, though a real gap may also be over twice as wide.", "r²SCAN can choose the wrong magnetic order, or give one to a crystal that really has none."], "caution": "Some of these results are doubtful; see the notes after them.", "structure": {"cell": {"a": 8.637, "b": 3.689, "c": 9.593, "beta": 116.43}, "sites": [["Cs", "2e", 0.0144, 0.25, 0.2545], ["Co", "2e", 0.514, 0.25, 0.5975], ["Rh", "2e", 0.4792, 0.25, 0.1496], ["S", "2e", 0.3582, 0.25, 0.8759], ["S", "2e", 0.6536, 0.25, 0.4357], ["S", "2e", 0.7076, 0.25, 0.8488]], "relaxed_in": "r²SCAN", "starting_structure": "a calculated one from the Alexandria database"}, "values": {"band_gap_eV": 2.05, "gap_type": "indirect", "least_direct_gap_eV": 2.13}, "ground_state": {"method": "r²SCAN", "program": "dft", "energy_above_hull_meV_per_atom": 18, "band_gap_eV": 0.74, "magnetic_order": "antiferromagnetic"}, "notes_on_the_results": {"notes": ["HSE06's state is the lower of two that were found with the d or f orbitals filled differently, by 73 meV per atom.", "The remaining notes are on the crystal's structure and ground state.", "In its magnetic order, a distortion strains the crystal by up to 1.9% and shifts atoms by up to 0.07 Å, which is averaged out in the structure that is given."]}, "run_times": {"this_property": ["HSE06 single point with band energies, 2 runs (24 atoms, 18 k-points, bands at 8 k-points, spin-polarised): 77 s to 2.1 min each on 32 vCPUs.", "PBEsol+U single point, 2 runs (24 atoms, 8 k-points, spin-polarised): 18 to 19 s each on 4 vCPUs.", "PBEsol+U search for the lowest filling of the orbitals (24 atoms, 8 k-points, spin-polarised, light settings): 3.4 min on 4 vCPUs (Intel Xeon).", "Together these used 2.1 vCPU-hours."]}}